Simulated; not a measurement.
{"formula": "HfAl4C4", "space_group": "P-3m1", "property": "lattice thermal conductivity", "of": {"temperature_K": 600}, "method": {"name": "the phonons' Boltzmann equation with three-phonon, four-phonon and isotope scattering but none by electrons, and wave-like tunnelling between branches, on forces from r²SCAN", "program": "The DFT code, phono3py 4.13 and FourPhonon 1.3, with our own scripts for the force constants", "known_error": "In our test on six metals, against the lattice's part in published calculations that have the electrons' scattering, three came within 15% and three were about 2 to 4 times too high, and four carbides and nitrides that we checked for their high values were 4 to 9 times too high."}, "notes": ["The crystal is taken as perfectly ordered, and any mixing of its elements on one kind of site, as in a solid solution, would usually lower the conductivity, and greatly if their masses differ widely.", "The conductivity is a mean over directions, for the perfect lattice as it is at 0 K, whether or not that survives to this temperature.", "The force constants were fitted to the forces in 78 randomly displaced supercells, without the long-range forces of Born charges, which need a gap.", "In r²SCAN the crystal has no gap, or one of under 0.1 eV. Heat that electrons carry, which is most of a good metal's, is left out, and so is their scattering of phonons. In our test, InAs, InSb and black phosphorus, whose calculated gaps are under 0.1 eV, came within 13% of their measured conductivities. Cu, TiC and θ-TaN came within 15% of the lattice's part in published calculations that have that scattering, but W was 4 times as high. Al was about 2 to 3.5 times as high as published even without it.", "The strongest bonds set the cubic forces' share, which says little of a loosely held atom.", "The carriers' medians are weighted by the heat that each mode carries, and that of the free path needn't be the product of the other two. These medians follow whichever modes still carry the heat, so more scattering can raise them.", "The carriers' speed along a direction is only its part that way, and the figures that name no direction are of the mean.", "Branches are counted from the lowest at each wavevector.", "The phonons' mesh has 363 wavevectors, and a listed mode's share of the heat is that of all its equivalent wavevectors together. The modes nearest Γ also stand for the longer waves that the mesh misses, so their shares, and those of the lowest frequencies, depend on the mesh.", "Tunnelling between branches is in the conductivity, and is left out of the shares of the heat and of the medians. Tunnelling isn't calculated again for any figure in grains, with one isotope or without four-phonon scattering.", "The grains' walls are taken to scatter every phonon.", "The heat capacity and the diffusivity too are the vibrations' alone.", "The supercells' electrons are smeared by 0.2 eV, which weakens any anomaly that comes from the Fermi surface.", "Wavevectors q are in the reciprocal axes of the conventional cell.", "The values leave out spin–orbit coupling."], "structure": {"cell": {"a": 3.326, "c": 21.925}, "sites": [["Hf", "2d", "1/3", "2/3", 0.0608], ["Al", "2c", 0, 0, 0.165], ["Al", "2c", 0, 0, 0.3514], ["Al", "2d", "1/3", "2/3", 0.5454], ["Al", "2d", "1/3", "2/3", 0.7321], ["C", "1a", 0, 0, 0], ["C", "1b", 0, 0, 0.5], ["C", "2c", 0, 0, 0.2531], ["C", "2d", "1/3", "2/3", 0.6328], ["C", "2d", "1/3", "2/3", 0.8768]], "relaxed_in": "r²SCAN", "starting_structure": "a calculated one from the Materials Cloud three-dimensional crystals database, as copied in the data set Massive Atomic Diversity"}, "values": {"conductivity_W_per_m_K": 7.7, "conductivity_by_axis_W_per_m_K": {"a": 10, "b": 10, "c": 2.8}, "isotopically_pure_conductivity_W_per_m_K": 7.8, "conductivity_in_100_nm_grains_W_per_m_K": 6.5, "lattice_thermal_diffusivity_mm2_per_s": 2.4, "isochoric_heat_capacity_MJ_per_m3_K": 3.17, "heat_carriers": {"median_free_path_nm": 10, "median_speed_km_per_s": 3.4, "median_lifetime_ps": 3.7, "percent_of_heat_capacity_that_carries_half_the_heat": 4.4}, "heat_carriers_along_the_best_direction": {"median_speed_km_per_s": 2.7, "median_lifetime_ps": 3.3, "percent_of_heat_capacity_that_carries_half_the_heat": 3.2}, "heat_carriers_along_the_worst_direction": {"median_speed_km_per_s": 3.8, "median_lifetime_ps": 17, "percent_of_heat_capacity_that_carries_half_the_heat": 0.03}, "frequency_below_which_heat_is_carried_cm-1": {"50%": 162, "90%": 413}, "percent_of_heat_by_frequency_cm-1": {"0 to 50": 8, "50 to 100": 19, "100 to 150": 18, "150 to 200": 14, "200 to 250": 9, "250 to 300": 5, "300 to 350": 8, "350 to 400": 6, "400 to 450": 6, "450 to 500": 2, "over 500": 4}, "percent_of_heat_by_branch": {"1": 8, "2": 12, "3": 9, "4": 6, "5": 4, "6": 3, "7 to 54": 58}, "modes_that_carry_the_most_heat": [{"branch": 2, "at": "q = (1/11, 0, 0)", "equivalent_wavevectors": 6, "frequency_cm-1": 50, "speed_km_per_s": 4.3, "lifetime_ps": 16, "percent_of_heat": 3.1}, {"branch": 3, "at": "q = (0, 0, 1/3)", "equivalent_wavevectors": 2, "frequency_cm-1": 42, "speed_km_per_s": 7.1, "lifetime_ps": 28, "percent_of_heat": 2.0}, {"branch": 1, "at": "q = (1/11, 0, 0)", "equivalent_wavevectors": 6, "frequency_cm-1": 48, "speed_km_per_s": 3.8, "lifetime_ps": 12, "percent_of_heat": 1.9}, {"branch": 2, "at": "q = (0, 1/11, 1/3)", "equivalent_wavevectors": 6, "frequency_cm-1": 57, "speed_km_per_s": 3.8, "lifetime_ps": 15, "percent_of_heat": 1.8}, {"branch": 2, "at": "q = (0, 0, 1/3)", "equivalent_wavevectors": 2, "frequency_cm-1": 23, "speed_km_per_s": 3.8, "lifetime_ps": 84, "percent_of_heat": 1.7}, {"branch": 1, "at": "q = (0, 0, 1/3)", "equivalent_wavevectors": 2, "frequency_cm-1": 23, "speed_km_per_s": 3.8, "lifetime_ps": 84, "percent_of_heat": 1.7}, {"branch": 3, "at": "q = (1/11, 0, 0)", "equivalent_wavevectors": 6, "frequency_cm-1": 68, "speed_km_per_s": 4.2, "lifetime_ps": 8.1, "percent_of_heat": 1.5}, {"branch": 3, "at": "q = (0, 1/11, 1/3)", "equivalent_wavevectors": 6, "frequency_cm-1": 66, "speed_km_per_s": 3.9, "lifetime_ps": 10, "percent_of_heat": 1.3}], "heat_capacity_weighted_anharmonic_linewidth_percent_of_frequency": 2.2, "cubic_forces_at_classical_thermal_displacements_percent_of_harmonic": 18, "four_phonon_percent_of_heat_carrying_phonons_scattering": 8, "tunnelling_percent_of_conductivity": 7}, "ground_state": {"method": "r²SCAN", "program": "dft", "energy_above_hull_meV_per_atom": 12, "magnetic_order": "none"}, "notes_on_the_results": {"notes": ["The conductivity would be 9% higher without four-phonon scattering, and 3% lower in the relaxation-time approximation.", "Our own correction for the longest sound waves, which phono3py's mesh samples poorly, gives 5% of the conductivity.", "A separate calculation of its harmonic spectrum, by frozen waves, found no imaginary mode at its own wavevectors."]}, "run_times": {"this_property": ["Drawing of randomly displaced supercells: 2 s on 4 vCPUs (AMD EPYC).", "r²SCAN single point, 82 runs: from 24 s (54 atoms, 50 k-points) to 3.5 min (90 atoms, 30 k-points) on 16 vCPUs, summing to 1.7 h.", "phono3py and FourPhonon, phonon Boltzmann transport with three-phonon scattering and randomly sampled four-phonon processes, after a fit of force constants to given forces (18 atoms, 363 three-phonon q-points): 2.7 min on 16 vCPUs (AMD EPYC).", "Together these used 28 vCPU-hours."]}}